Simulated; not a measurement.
{"material": "A free film of polar orthorhombic (Pca2₁) Hf0.5Zr0.5O2 with (100) faces, 6 layers of cations thick, at its crystal's own lattice, with 1 × (HCl taken up) on each face of the cell", "series": ["A free film of polar orthorhombic (Pca2₁) Hf0.5Zr0.5O2 with (100) faces, 6 layers of cations thick, at its crystal's own lattice, with both faces ended alike. What changes is the ending.", "A free film of a compound in the phase polar orthorhombic (Pca2₁) with (100) faces, 6 layers of cations thick, at its crystal's own lattice, with 1 × (HCl taken up) on each face of the cell. What changes is the compound.", "A free film of Hf0.5Zr0.5O2 with faces that come from the fluorite cube's {100}, 6 layers of cations thick, at its crystal's own lattice, with 1 × (HCl taken up) on each face of the cell. What changes is the phase and its face.", "A free film of polar orthorhombic (Pca2₁) Hf0.5Zr0.5O2 with (100) faces, 6 layers of cations thick, at its crystal's own lattice, with n × (HCl taken up) on each face of the cell. What changes is the number n."], "method": "Plane-wave PAW DFT in VASP 6.6.1, with static nuclei and a 600 eV cutoff, on a neutral periodic film of Zr6Hf6O24Cl2H2 with 14 Å of vacuum and a dipole correction. It was cut from the crystal's r²SCAN+rVV10 structure (indexed on a cell of 5.248, 5.039 and 5.061 Å at 90.0°, 90.2° and 90.0°), with a face of 5.039 × 5.061 Å at 90.0°. Hf and Zr fill alternate planes, which cross the film. Energies are on a 2×2 k-mesh that is shifted off Γ. Levels are on a 2×2 one with Γ, which can miss a band's edge, and so are HSE06's energies, as differences from r²SCAN+rVV10's. One-shot HSE06 is HSE06's energy and levels on r²SCAN+rVV10's orbitals, without self-consistency. There is no vibrational energy, substrate or electrode. The learned potential PET-MAD, with an electrostatic term of ours, relaxed 846 arrangements of a face on 1 cut of the crystal, with the inside held, and then 45 whole films. With its steps, r²SCAN+rVV10 relaxed 3 structures, and this is the lowest that keeps the phase. The others ended +0.02 and +0.06 eV from it. No larger cell was searched, and no other phase unless the film fell into it. Every atom was free, with no symmetry. The other functionals' values are single points on that structure and on its crystal's. By our own marks, a film keeps its phase if at most a twentieth of its middle layers' bonds break, as few are new, and as vectors they lie within 0.35 Å of the crystal's on average. A bond that moves by over 1.2 Å counts as broken.", "known_errors": ["We have no measured energy for this sort of ending.", "The crystals' ionisation energies in HSE06, one-shot or self-consistent, against 9 from photoemission on oxides and GaN: 7% off on average (our mark is 10%), and 3 are too large in size; the changes between them are 71% off (mark 50%), and 24 of 27 go the right way. This missed our marks.", "A search with twice the effort, from another seed, found a lower form, by over 0.02 J/m², in 3 of 34 films with an ending or moved ions that keep their phase. The largest gain was 0.09 J/m², or 8% of their mean surface energy.", "The records give the forms so found, but a film with no such start may have missed as much.", "With hydrogen on the faces, the levels depend on which of several nearly tied arrangements is lowest. In 33 of our first 94 watered films with several forms, those within 0.1 eV of each other differed by over 0.5 eV in the vacuum's step, and by up to 1.9 eV, or 30% of an ionisation energy.", "In PBEsol, Quantum ESPRESSO's energies for each area differ from VASP's by 1.1% on average, in 82 of our bare films.", "On average over the 306 of our bare Hf0.5Zr0.5O2 films that had both, one-shot HSE06 differs from self-consistent HSE06 by 0.2% in the energy for each area, +0.05 eV (+0.6%) in the ionisation energy and +0.13 eV (+2.4%) in the gap."], "doubts": ["Some of these results are doubtful; see the notes after them."], "thickness_at_the_crystal's_density_nm": 1.57, "r²SCAN+rVV10_phase": "Of the 42 bonds that its middle has as cut, it has broken 0, and it has made 0 new. As vectors they lie 0.05 Å from the crystal's. The coordination there is 6.7. So it keeps its phase.", "energies": {"about": "The film's energy over that of its crystal and the gases, for the area of its two faces, so it's their mean. The cell takes up 2 HCl, as free molecules at 0 K.", "surface_energy_J_per_m2": {"r²SCAN+rVV10": 0.774, "r²SCAN": 0.651, "PBEsol": 0.536, "LDA": 0.499, "one-shot HSE06": 0.6, "HSE06": 0.595, "spread_as_percent_of_the_main_value": 36}, "the_compound's_usual_phase": "monoclinic (P2₁/c)", "the_film's_energy_over_that_phase's_crystal_and_the_gases_meV_per_cation": {"r²SCAN+rVV10": 244.1, "r²SCAN": 227.4, "PBEsol": 197.4, "LDA": 175.7, "one-shot HSE06": 225.2, "HSE06": 224.4}, "its_own_crystal's_part_of_that_meV_per_cation": {"r²SCAN+rVV10": 38.7, "r²SCAN": 54.6, "PBEsol": 55.2, "LDA": 43.3, "one-shot HSE06": 66.1, "HSE06": 66.5}, "coverage": "3.92 × (HCl taken up) per nm²", "energy_of_the_change_from_the_bare_film_eV": {"for": "each (HCl taken up)", "r²SCAN+rVV10": -1.75, "r²SCAN": -1.513, "PBEsol": -1.604, "LDA": -2.106, "one-shot HSE06": -1.356, "HSE06": -1.359, "methods_agree_on_the_sign": "yes"}}, "r²SCAN+rVV10_stress": {"about": "The film's stress beyond its crystal's, as the mean of its two faces. It's positive where a face would shrink, and x is along the cell's first axis.", "surface_stress_N_per_m": {"xx": -1.91, "yy": -2.21, "xy": -2.41}}, "r²SCAN+rVV10_polarisation": {"the_crystal's_bound_charge_by_formal_charges": "0.04 e on each face of the cell (3 μC/cm²), positive on the top", "cations'_mean_shift_against_the_anions_along_x_y_and_the_normal_A": {"in_the_crystal": [0.0, -0.288, 0.015], "in_the_film's_middle": [0.002, -0.273, 0.006]}, "about_that_shift": "The film's is the crystal's, plus the mean change in each middle cation's offset from the centre of the 8 anions that are its nearest in the unstrained crystal.", "that_shift_in_the_middle_along_the_crystal's_as_percent_of_it": 95}, "levels_eV": {"the_top's_vacuum_over_the_bottom's": {"r²SCAN+rVV10": -0.22, "r²SCAN": -0.22, "PBEsol": -0.2, "LDA": -0.19, "HSE06": -0.23}, "about_the_edges": "Against the vacuum beside each face. The film's own edges are its last filled and first empty levels, wherever in the film they lie. The crystal's edges are those of the bulk, placed by the mean potential at the middle layers' cations, so they leave out surface states and confinement.", "the_film's_own_edges": {"r²SCAN+rVV10": {"top": {"ionisation_energy": 7.55, "electron_affinity": 3.78}, "bottom": {"ionisation_energy": 7.77, "electron_affinity": 4.0}, "gap": 3.77}, "one-shot HSE06": {"top": {"ionisation_energy": 8.23, "electron_affinity": 3.31}, "bottom": {"ionisation_energy": 8.45, "electron_affinity": 3.53}, "gap": 4.92}, "HSE06": {"top": {"ionisation_energy": 8.19, "electron_affinity": 3.4}, "bottom": {"ionisation_energy": 8.41, "electron_affinity": 3.62}, "gap": 4.79}}, "the_crystal's_edges": {"r²SCAN+rVV10": {"top": {"ionisation_energy": 8.33, "electron_affinity": 3.85}, "bottom": {"ionisation_energy": 8.56, "electron_affinity": 4.07}, "gap": 4.49}, "one-shot HSE06": {"top": {"ionisation_energy": 9.09, "electron_affinity": 3.38}, "bottom": {"ionisation_energy": 9.31, "electron_affinity": 3.6}, "gap": 5.71}, "HSE06": {"top": {"ionisation_energy": 9.09, "electron_affinity": 3.47}, "bottom": {"ionisation_energy": 9.32, "electron_affinity": 3.7}, "gap": 5.62}}, "change_in_the_crystal's_ionisation_energy_from_the_bare_film_as_the_faces'_mean": {"r²SCAN+rVV10": 0.57, "one-shot HSE06": 0.56, "HSE06": 0.57, "methods_agree_on_the_sign": "yes"}}, "r²SCAN+rVV10_structure": {"about": "Coordinations are Hoppe's effective ones, with their weighted bond lengths. An anion's charge is Bader's, with its hydrogens'. A face's anions are those down to 1.2 Å under its outer layer of cations.", "space_group_within_0.05_A": "P1", "its_cut_leaves_two_like_faces": true, "the_crystal": {"coordination": 6.8, "bond_A": 2.139, "bader_charge_e": 2.67, "anions": ["4 O on 3 cations at 2.11 Å, -1.33 e", "4 O on 4 cations at 2.18 Å, -1.34 e"]}, "layers_of_cations_from_the_top": {"coordination": [6.1, 6.5, 6.7, 6.7, 6.5, 6.0], "bond_A": [2.154, 2.13, 2.135, 2.135, 2.13, 2.152], "bader_charge_e": [2.61, 2.67, 2.67, 2.67, 2.66, 2.61]}, "spacings_between_them_A": [2.64, 2.635, 2.632, 2.636, 2.639], "their_changes_from_the_crystal's_percent": [0.6, 0.4, 0.3, 0.5, 0.6], "each_face's_anions_and_any_foreign_ones_inside": {"top": ["1 Cl on 2 cations at 2.60 Å, -0.65 e", "1 O on 2 cations at 1.98 Å, -1.23 e", "1 O on 3 cations at 2.12 Å, -1.33 e", "1 O on 4 cations at 2.18 Å, -1.33 e", "1 OH on 2 cations at 2.12 Å, -0.68 e"], "bottom": ["1 Cl on 2 cations at 2.60 Å, -0.65 e", "1 O on 2 cations at 1.98 Å, -1.22 e", "1 O on 3 cations at 2.12 Å, -1.33 e", "1 O on 4 cations at 2.18 Å, -1.34 e", "1 OH on 2 cations at 2.13 Å, -0.68 e"]}, "cell_A": [[5.039, 0.0, 0.0], [0.0, 5.061, 0.0], [0.0, 0.0, 30.9]], "fractional_positions": {"Cl": "0.5795 0.4039 0.7740; 0.5804 0.9262 0.2260", "H": "0.1984 0.6922 0.7478; 0.1956 0.2122 0.2520", "O": "0.4248 0.9102 0.7441; 0.0626 0.5619 0.7377; 0.9227 0.0782 0.6951; 0.4659 0.4757 0.6750; 0.4674 0.9827 0.6637; 0.9345 0.5766 0.6515; 0.0658 0.0816 0.6053; 0.5380 0.4701 0.5894; 0.5366 0.9748 0.5808; 0.0702 0.5791 0.5652; 0.9352 0.0832 0.5193; 0.4630 0.4728 0.5043; 0.4629 0.9764 0.4963; 0.9298 0.5815 0.4795; 0.0643 0.0850 0.4336; 0.5345 0.4755 0.4198; 0.5368 0.9786 0.4111; 0.0694 0.5844 0.3935; 0.9366 0.0885 0.3476; 0.4692 0.4866 0.3367; 0.4640 0.9879 0.3254; 0.9172 0.5877 0.3037; 0.0584 0.0845 0.2621; 0.4287 0.4280 0.2559", "Hf": "0.2711 0.2210 0.7156; 0.7370 0.2291 0.6332; 0.2689 0.2224 0.5479; 0.7316 0.2255 0.4627; 0.2670 0.2284 0.3774; 0.7142 0.2407 0.2897", "Zr": "0.7155 0.7303 0.7110; 0.2647 0.7222 0.6226; 0.7348 0.7244 0.5373; 0.2655 0.7259 0.4521; 0.7391 0.7373 0.3668; 0.2673 0.7335 0.2837"}}, "notes_on_the_results": {"doubts": ["The bare film that its change counts from is only metastable, 0.04 J/m² over one that has left the phase, in r²SCAN+rVV10."]}, "run_times": ["a crystal's r²SCAN+rVV10 relaxation in VASP, with steps from PET-MAD, 2 runs (12 atoms): 255 to 281 s each on 16 vCPUs (AMD EPYC, Intel Xeon).", "a search of the faces with the learned potential PET-MAD, 5 runs (36 to 40 atoms): 199 to 323 s each on 16 vCPUs (AMD EPYC, Intel Xeon).", "a film's r²SCAN+rVV10 relaxation in VASP, with steps from PET-MAD, 5 runs (36 to 40 atoms): 528 to 973 s each on 16 vCPUs (AMD EPYC, Intel Xeon).", "relaxations with the learned potential PET-MAD, 3 runs (36 to 40 atoms): 28 to 48 s each on 8 vCPUs (AMD EPYC, Intel Xeon).", "a film's single points in VASP, in r²SCAN+rVV10, r²SCAN, PBEsol and the LDA, with Bader's charges by critic2, 2 runs (36 to 40 atoms): 463 to 488 s each on 16 vCPUs (AMD EPYC).", "a film's one-shot HSE06 single point in VASP, after one in r²SCAN+rVV10, 2 runs (36 to 40 atoms): 352 to 402 s each on 16 vCPUs (AMD EPYC).", "a film's HSE06 single point in VASP, after one in r²SCAN+rVV10, 2 runs (36 to 40 atoms): 1,780 to 3,938 s each on 32 vCPUs (AMD EPYC).", "a crystal's single points in VASP, in r²SCAN+rVV10, r²SCAN, PBEsol and the LDA, with Bader's charges by critic2 (12 atoms): 170 s on 8 vCPUs (AMD EPYC).", "a crystal's one-shot HSE06 single point in VASP, after one in r²SCAN+rVV10, 3 runs (12 atoms): 130 to 210 s each on 8 vCPUs (AMD EPYC).", "a crystal's HSE06 single point in VASP, after one in r²SCAN+rVV10 (12 atoms): 836 s on 16 vCPUs (AMD EPYC).", "a crystal's single points in VASP, in r²SCAN+rVV10, r²SCAN, PBEsol and the LDA, with Bader's charges by critic2, 2 runs (12 atoms): 169 to 322 s each on 16 vCPUs (AMD EPYC).", "a crystal's HSE06 single point in VASP, after one in r²SCAN+rVV10, 2 runs (12 atoms): 929 to 1,161 s each on 32 vCPUs (AMD EPYC).", "a molecule's r²SCAN+rVV10 relaxation in VASP, and its single points in the other functionals (2 atoms): 239 s on 16 vCPUs (AMD EPYC)."]}